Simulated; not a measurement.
{"formula": "Rb2Li14Pb3O14", "space_group": "Immm", "property": "point defect", "of": {"defect": "F on O's site", "site": ["O", "8m", 0.2915, 0, 0.2497]}, "method": {"name": "r²SCAN supercell at one k-point, searched from several starting structures in PBEsol, corrected for its size, and set against HSE06's band edges", "program": "VASP 6.6.1, with our DFT code for the band edges and the permittivity, and pydefect 0.10.1 for the correction"}, "notes": ["Only the nearest neighbours are listed, so longer bonds may be left out. In such a compound of Pb, HSE06's gap may be too wide as well as too narrow, and the levels' depths err with it. The edges' error also passes into the formation energies of charged states, and of those with a shallow or localised carrier.", "The remaining notes are on the crystal's structure and ground state.", "The gap in r²SCAN is typically 20 to 30% too narrow, by our tests."], "caution": "Some of these results are doubtful; see the notes after them.", "values": {"host_band_gap_eV": 3.42, "stable_charges": [1, 0], "further_charges_may_be_stable": true, "transition_levels": [{"charges": "+1/0", "above_valence_band_eV": null, "below_conduction_band_eV": null}], "formation_energy_with_fermi_level_at_valence_band_top_eV": {"+1": -1.43, "0": null, "-1": 4.17}, "formation_energy_with_fermi_level_in_mid_gap_eV": 0.28, "growth_for_these_energies": {"favours_the_defect": "most", "chemical_potentials_from_elements_at_0_K_eV": {"F": -4.09, "O": -1.44}, "in_equilibrium_with": ["solid LiF from the Materials Project", "solid Li₂O from the Materials Project", "solid PbO from the Materials Project", "solid Rb₂Pb₂O₃ from the Materials Project"]}, "unpaired_electrons": {"+1": 0, "0": 1}}, "structure": {"cell": {"a": 7.27, "b": 7.958, "c": 12.837}, "sites": [["Rb", "4e", 0.2671, 0, 0], ["Li", "4g", 0, 0.3421, 0], ["Li", "8l", 0, 0.3547, 0.2688], ["Li", "16o", 0.2273, 0.344, 0.1345], ["Pb", "2c", 0.5, 0.5, 0], ["Pb", "4i", 0, 0, 0.228], ["O", "4f", 0.2048, 0.5, 0], ["O", "8l", 0, 0.187, 0.3728], ["O", "8l", 0, 0.2184, 0.1289], ["O", "8m", 0.2915, 0, 0.2497]], "relaxed_in": "r²SCAN", "starting_structure": "a calculated one from the Materials Project"}, "ground_state": {"method": "r²SCAN", "program": "our DFT code", "energy_above_hull_meV_per_atom": 0, "magnetic_order": "none"}, "notes_on_the_results": {"notes": ["Charges from +1 to −1 were calculated, in a supercell of 132 atoms whose images lie 10.8 Å apart. There, at one mean-value k-point, away from Γ, VASP relaxed 13 defect structures with PBEsol, and then, with r²SCAN, the best at each charge that the defect held. A relaxation stops, often at its first step in the second functional, once it is predicted to gain under 4 meV more in the first or 8 meV in the second, and that gain is counted. One that runs out of steps may have up to 50 meV left. The size correction (after Kumagai and Oba) uses a static permittivity of 8.5 to 14.4 by axis. Of three sites it is on the one that is lowest at a charge of +1, by 0.23 and 0.32 eV in PBEsol. Its other charges were started only there, and on another site its levels may differ. Of the four sites that O has, only three were calculated.", "Aligned by the mean electrostatic potential, HSE06's valence-band top lies 0.65 eV below r²SCAN's, and its conduction-band bottom 0.22 eV above r²SCAN's, whose gap is 2.55 eV with the supercell's settings. These values leave out spin–orbit coupling, which widens the ground state's gap by 0.02 eV. Unless it is said below, a deep level stays put while those edges move, so its depth changes by that edge's shift.", "It isn't known whether the defect can turn negative.", "At a charge of +1, it has 4 Li at 1.93 to 1.98 Å and 1 Pb at 2.48 Å, where O had 4 Li at 1.93 Å and 1 Pb at 2.14 Å. At a charge of 0 the defect has the localised electron. 29% of its orbital is on one Pb, with 58% in all on five O nearby. The Pb's 5 bonds to O, of 2.09 to 2.26 Å, lengthen by between 0.04 and 0.27 Å, and its bond to F, of 2.48 Å, lengthens by 0.11 Å.", "At a charge of −1 it or the atoms near it can rearrange, but the best such structure that was found misses being stable by 0.12 eV where it comes nearest: it has 4 Li at 1.80 to 1.91 Å, where O had 4 Li at 1.93 Å and 1 Pb at 2.14 Å (of which 1 Pb is now 2.66 Å away), and lies 0.5 Å off the site.", "The following capture's numbers are only for information, and aren't settled, since the energy of one of its two charges isn't. At a charge of 0 the defect can capture a hole from the valence-band top, which frees 2.06 eV. The atoms then move, by 2.4 amu^½ Å in mass-weighted distance, and give 1.17 eV to phonons, so the emission peaks at 0.89 eV. Of that relaxation, 0.32 eV is the correction for the cell's size, mostly for the ions' polarisation beyond it. The motion and its forces are only those within the cell. By the forces that set off that motion, the phonons' mean energy is 56 meV, and so the Huang–Rhys factor is 21. That makes the band 0.60 eV wide at half its height in the cold, and 0.67 eV at 300 K. The two states' parabolas cross 0.17 eV up, which is the classical barrier to capture without light. Any error in HSE06's gap passes into these energies.", "At a charge of 0 the electron is loosely trapped. In our tests such ones came out up to 1.1 eV deeper than in HSE06, so that charge's energy and levels aren't settled.", "These numbers aren't settled, and are only for information. With the Fermi level at the valence-band top, the formation energy came out at 0.62 eV at a charge of 0. A localised carrier's energy is from an orbital of the distorted cell without it, and moves with its band edge from r²SCAN to HSE06. Counted from the valence-band top, the runs put the level (+1/0) at 2.06 eV.", "F₂ and O₂ are taken as no richer than at 1000 K and 1 bar, and all else is at 0 K. With the Fermi level less than 1.43 eV above the valence-band top its energy is below zero, so it would form until it had pushed the Fermi level back."], "on_the_method": {"known_error": "Twenty donors' levels were 0.15 eV from measured ones on average, but the seven deeper than 0.1 eV were 0.4 off and the worst 1.4; formation energies were 0.5 eV off for Schottky and Frenkel pairs, nearly all in halides, and a like calculation of neutral oxygen vacancies was 0.8 eV off."}}, "run_times": {"this_property": ["Our DFT code, r²SCAN single point (33 atoms, 32 k-points): 19 s on 4 vCPUs (AMD EPYC).", "Our DFT code, HSE06 single point with band energies (33 atoms, 32 k-points, bands at 2 k-points): 2.3 min on 16 vCPUs (AMD EPYC).", "Our DFT code, r²SCAN single point with band energies (33 atoms, 4×4×4 k-mesh, bands at 4 k-points): 7 s on 16 vCPUs (AMD EPYC).", "Our DFT code, r²SCAN DFPT Γ-point phonons, permittivity and Born charges with their ground state (33 atoms, 48 k-points, further k-points of its own for the field's response): 89 s on 16 vCPUs (AMD EPYC).", "pydefect, finite-size charge corrections, 16 runs: 2 to 5 s each on 4 vCPUs (AMD EPYC), summing to 47 s.", "Its runs, timed or not, include those on the perfect crystal, and any on an element, but not those behind its hull of competing phases."]}}